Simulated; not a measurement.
{"formula": "KLiReF6", "space_group": "P-31c", "property": "electric field gradients and quadrupole couplings", "method": {"name": "r²SCAN", "program": "dft", "known_error": "In our tests on 74 crystals, none a known magnet or with a U, 83 quadrupole couplings lay typically 10% from the measured ones, but small ones can be far off, and in four salts with nearly degenerate d orbitals Fe's Mössbauer splittings were mostly 1.6 to 3 times too large."}, "notes": ["The gradients are for atoms at rest. Vzz is the tensor's principal value of largest size. A coupling is the size of eQVzz/h, for the isotope's tabulated quadrupole moment Q (Stone, IAEA, INDC(NDS)-0833, 2021). The gradients are calculated with harder PAW data than usual, which can change the gradients at elements other than Re by about a tenth.", "Spin–orbit coupling is left out, which can move the gradients at and beside Re. In our tests it moved some heavy elements' by next to nothing, and Bi's in Bi₂Se₃ by over half.", "The gradients are those of the magnetic state, whose order, uneven filling of the orbitals or slight distortion can give a site a gradient or an asymmetry that the structure's symmetry forbids. Where it makes a site's atoms differ, the largest is given. An NQR line leaves out the hyperfine field of that order, which would split it.", "The remaining notes are on the crystal's structure and ground state.", "With spin–orbit coupling a gap in r²SCAN is usually too narrow, so it needn't be nearer the real one than the gap without.", "The magnetic orders were compared without spin–orbit coupling, which is strong on Re, and can change which is lowest.", "r²SCAN can choose the wrong magnetic order, or give one to a crystal that really has none."], "caution": "The crystal's structure or ground state is in some doubt; see the notes after the results.", "structure": {"cell": {"a": 5.279, "c": 11.569}, "sites": [["K", "2b", 0, 0, 0], ["Li", "2c", "1/3", "2/3", 0.25], ["Re", "2d", "2/3", "1/3", 0.25], ["F", "12i", 0.0113, 0.3693, 0.6566]], "relaxed_in": "r²SCAN", "starting_structure": "a calculated one from the Alexandria database"}, "values": {"sites": {"K": {"Vzz_1e21_V_per_m2": -2.1, "asymmetry": 0.0, "isotope": "39K", "quadrupole_coupling_size_MHz": 3.06, "highest_NQR_line_MHz": 1.53}, "Li": {"Vzz_1e21_V_per_m2": -0.009, "asymmetry": 0.0, "isotope": "7Li", "quadrupole_coupling_size_MHz": 0.0085, "highest_NQR_line_MHz": 0.0043}, "Re": {"Vzz_1e21_V_per_m2": 5.53, "asymmetry": 0.0, "Vzz_axis": "along c", "isotope": "187Re", "quadrupole_coupling_size_MHz": 260, "highest_NQR_line_MHz": 77.9}, "F": {"Vzz_1e21_V_per_m2": 10.3, "asymmetry": 0.18}}}, "ground_state": {"method": "r²SCAN", "program": "dft", "energy_above_hull_meV_per_atom": 20, "magnetic_order": "ferromagnetic", "kind_of_order_is_decided_in_this_method": false}, "notes_on_the_results": {"notes": ["By Löwdin's projections, Re's d orbitals hold 4.68 electrons, and dxy + dx²−y² − (dxz + dyz)/2 − dz² is −0.03, with z along the axis of Vzz. These counts move charge from anions to cations, so they compare only between sites with like neighbours, and to about 0.03 electron. A positive imbalance makes Vzz more positive, but uneven p orbitals, which aren't counted, often outweigh it.", "The remaining notes are on the crystal's structure and ground state.", "The magnetic order is undecided, since the lowest states are too close to rank with confidence.", "Without a U, the gap in r²SCAN of a compound with moments on an open d shell can be several times too narrow."]}, "run_times": {"this_property": ["r²SCAN single point with electric field gradients (18 atoms, 196 k-points, spin-polarised, 800 eV cutoff): 18 s on 16 vCPUs (AMD EPYC).", "r²SCAN single point (18 atoms, 196 k-points, spin-polarised): 8 s on 16 vCPUs (AMD EPYC).", "Together these used 6.9 vCPU-minutes."]}}